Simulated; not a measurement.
{"formula": "CaZrGeO5", "space_group": "P-1", "property": "vacancy", "of": {"defect": "Ca vacancy", "charge": 0}, "method": {"name": "r²SCAN supercell, relaxed in a fixed cell", "program": "dft", "known_error": "In 25 pure metals the vacancy's energy was 0.3 eV from the measured one on average and up to 1.1 eV off, and five vacancies other than O's in compounds with a gap were 0.2 to 1.1 eV too low; no alloy or metallic compound was checked, and of magnetic compounds only two oxides, whose O vacancies were 0.3 and 0.9 eV too high."}, "notes": ["Only the neutral defect was calculated, though in a crystal with a gap a charged one may cost less.", "The remaining notes are on the crystal's structure and ground state.", "The gap in r²SCAN is typically 20 to 30% too narrow, by our tests."], "values": {"formation_energy_with_its_atom_put_in_its_element_eV": null, "element_as": null, "change_of_net_moment_muB": null}, "structure": {"cell": {"a": 5.579, "b": 5.79, "c": 7.469, "alpha": 104.42, "beta": 101.78, "gamma": 107.29}, "sites": [["Ca", "2i", 0.3462, 0.6811, 0.2052], ["Zr", "1a", 0, 0, 0], ["Zr", "1b", 0, 0, 0.5], ["Ge", "2i", 0.3148, 0.6747, 0.7508], ["O", "2i", 0.0734, 0.6627, 0.8728], ["O", "2i", 0.1028, 0.9303, 0.2509], ["O", "2i", 0.2829, 0.3748, 0.6045], ["O", "2i", 0.3112, 0.891, 0.6251], ["O", "2i", 0.3975, 0.2459, 0.0567]], "relaxed_in": "r²SCAN", "starting_structure": "a calculated one from the Materials Project"}, "ground_state": {"method": "r²SCAN", "program": "dft", "energy_above_hull_meV_per_atom": 10, "magnetic_order": "none"}, "notes_on_the_results": {"notes": ["Its energy isn't settled. Of the 41 atoms over 5.1 Å away, it moves 1 by more than the 0.5 Å that is allowed. The largest such move is Ca's 0.77 Å, so the supercell may be too small for it, or the crystal unstable. In a supercell of 80 atoms that repeats every 10.5 Å, the calculation gave 10.32 eV for the vacancy, against fcc Ca (space group Fm-3m). A lone vacancy's energy in this crystal may be very different, so nothing here counts as a value. A learned potential (PET-OMat) gave DFT its first guess. Four further starting structures for DFT had a new bond between two of the vacancy's anions. One of those gave the lowest form."]}, "run_times": {"this_property": ["The learned potential PET-OMat, relaxations of a supercell with a vacancy (79 atoms, 1 defect position): 72 s on 16 vCPUs (AMD EPYC).", "r²SCAN relaxation in a fixed cell, 10 runs (8 k-points): from 40 s (79 atoms, 5 steps) to 8.0 min (79 atoms, spin-polarised, 11 steps) on 16 vCPUs (Intel Xeon), summing to 27 min.", "r²SCAN single point, 19 runs (79 atoms): from 45 s (8 k-points, spin-polarised) to 4.7 min (3×3×3 k-mesh, spin-polarised) on 16 vCPUs, summing to 29 min.", "r²SCAN single point, 2 runs (16 atoms): 13 s (40 k-points) and 26 s (135 k-points) on 4 vCPUs.", "Together these used 15 vCPU-hours.", "Its runs, timed or not, include those on the perfect crystal, but not any shared ones behind its element's energy."]}}